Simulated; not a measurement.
{"formula": "C7H14O2Cl2", "space_group": "P1", "property": "refractive index and optical absorption", "method": {"name": "r²SCAN+rVV10 by independent particles, moved to HSE06's gap, without excitons, local fields, phonons or spin–orbit coupling", "program": "dft", "known_error": "In our tests on three crystals of molecules or rare-gas atoms the refractive index was 6 to 9% too high, partly because their relaxed cells are denser than the measured ones."}, "notes": ["The onsets rest on HSE06's gap, which is too narrow in such crystals, and leave out excitons, which lower a real edge and so take back much of that error, or reverse it. In our two tests, that gap lay 0.3 and 0.4 eV above the measured edge of absorption.", "Coordinates of k are in the reciprocal axes of the conventional cell.", "The remaining notes are on the crystal's structure and ground state.", "In a crystal of molecules, the gap in r²SCAN+rVV10 was typically 35 to 45% narrower than by G₀W₀ in our tests."], "values": {"refractive_index_at_long_wavelengths": 1.59, "electronic_permittivity": 2.54, "refractive_index_at_589_nm": 1.61, "refractive_index_at_589_nm_by_polarisation": {"at 24° from c": 1.57, "at 26° from b": 1.59, "at 5° from a": 1.66}, "birefringence_at_long_wavelengths": 0.078, "birefringence_at_589_nm": 0.083, "abbe_number": 65, "onset_of_direct_absorption_at_1_per_μm_eV": 6.92, "onset_above_band_gap_eV": 0.34, "onset_of_direct_absorption_at_10_per_μm_eV": 8.26, "direct_absorption_at_589_nm_per_μm": 0, "efficiency_of_an_ideal_solar_cell_0.5_μm_thick_by_direct_absorption_percent": 0.0}, "structure": {"cell": {"a": 4.953, "b": 5.116, "c": 9.353, "alpha": 84.75, "beta": 81.39, "gamma": 84.91}, "sites": [["C", "1a", 0, 0, 0], ["C", "1a", -0.004, 0.752, 0.9241], ["C", "1a", 0.0878, 0.7878, 0.7621], ["C", "1a", 0.1437, 0.5294, 0.6904], ["C", "1a", 0.2196, 0.5711, 0.5265], ["C", "1a", 0.3085, 0.3187, 0.454], ["C", "1a", 0.342, 0.3577, 0.2903], ["H", "1a", 0.0409, 0.662, 0.4788], ["H", "1a", 0.1164, 0.5907, 0.9754], ["H", "1a", 0.1701, 0.1652, 0.4932], ["H", "1a", 0.1476, 0.4491, 0.2597], ["H", "1a", 0.2056, 0.0693, 0.9702], ["H", "1a", 0.2761, 0.8911, 0.7451], ["H", "1a", 0.2469, 0.0423, 0.2108], ["H", "1a", 0.3109, 0.4132, 0.7367], ["H", "1a", 0.3823, 0.7063, 0.4981], ["H", "1a", 0.5003, 0.4937, 0.2515], ["H", "1a", 0.758, 0.0028, 0.1871], ["H", "1a", 0.8515, 0.1516, 0.9621], ["H", "1a", 0.9326, 0.9163, 0.7125], ["H", "1a", 0.9628, 0.4159, 0.7148], ["O", "1a", 0.4159, 0.1198, 0.2228], ["O", "1a", 0.9524, 0.9555, 0.1534], ["Cl", "1a", 0.636, 0.1802, 0.5067], ["Cl", "1a", 0.6484, 0.6466, 0.9581]], "relaxed_in": "r²SCAN+rVV10", "starting_structure": "a measured one from the Crystallography Open Database"}, "ground_state": {"method": "r²SCAN+rVV10", "program": "dft", "energy_above_hull_meV_per_atom": 132, "magnetic_order": "none"}, "notes_on_the_results": {"notes": ["Every transition is moved up by 1.27 eV, which makes the least direct gap 6.64 eV, as in HSE06. The band gap in HSE06 is 6.58 eV, and without phonons nothing is absorbed between the two.", "The transition across r²SCAN+rVV10's least direct gap, at the zone-boundary point k = (0.5, 0.5, 0), is weak: its Kane energy 2|p|²/m is 0.06 eV, as a mean over polarisations. The first transition at that point whose mean Kane energy is 1 eV or more lies 1.90 eV higher.", "Some polarisation reaches 1 per μm at 6.83 eV, and at 7.41 eV all of them do, a spread of 0.58 eV. The first polarisation lies at 32° from b and the last at 28° from c, 89° apart.", "The remaining notes are on the crystal's structure and ground state.", "Its volume ends 5% smaller than in the measured structure from which it began. The calculation leaves out thermal and zero-point expansion."]}, "run_times": {"this_property": ["HSE06 single point with band energies (25 atoms, 24 k-points, bands at 5 k-points): 14 s on 16 vCPUs (AMD EPYC).", "r²SCAN+rVV10 single point with independent-particle optics (25 atoms, 90 k-points, 45-point k-mesh for the optics, 93 bands, k·p interpolation between the k-points): 18 s on 16 vCPUs (AMD EPYC).", "r²SCAN+rVV10 single point with independent-particle optics (25 atoms, 90 k-points, 1 k-point for the optics, 41 empty bands): 15 s on 16 vCPUs (AMD EPYC).", "Together these used 13 vCPU-minutes."]}}